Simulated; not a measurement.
{"formula": "Na4EuGe2S6", "space_group": "C2", "property": "electric field gradients and quadrupole couplings", "method": {"name": "r²SCAN", "program": "dft", "known_error": "In our tests on 74 crystals, none a known magnet or with a U, 83 quadrupole couplings lay typically 10% from the measured ones, but small ones can be far off, and in four salts with nearly degenerate d orbitals Fe's Mössbauer splittings were mostly 1.6 to 3 times too large."}, "notes": ["The gradients are for atoms at rest. Vzz is the tensor's principal value of largest size. A coupling is the size of eQVzz/h, for the isotope's tabulated quadrupole moment Q (Stone, IAEA, INDC(NDS)-0833, 2021). A site's number counts its element's sites in the structure's order.", "Spin–orbit coupling is left out, which can move the gradients at and beside Eu. In our tests it moved some heavy elements' by next to nothing, and Bi's in Bi₂Se₃ by over half.", "We haven't compared a gradient at Eu with measurement, so the known error doesn't cover it.", "The gradients are those of the magnetic state, whose order, uneven filling of the orbitals or slight distortion can give a site a gradient or an asymmetry that the structure's symmetry forbids. Where it makes a site's atoms differ, the largest is given. An NQR line leaves out the hyperfine field of that order, which would split it.", "The remaining notes are on the crystal's structure and ground state.", "r²SCAN can make the volume of a compound of divalent Eu 5% too small.", "r²SCAN puts europium's filled 4f states too high, so the real gap may be much wider than r²SCAN's.", "r²SCAN can choose the wrong magnetic order, or give one to a crystal that really has none."], "caution": "The crystal's structure or ground state is in some doubt; see the notes after the results.", "structure": {"cell": {"a": 6.834, "b": 11.794, "c": 7.686, "beta": 107.12}, "sites": [["Na", "2a", 0, 0, 0], ["Na", "2a", 0, 0.3201, 0], ["Na", "2a", 0, 0.646, 0], ["Na", "2b", 0, 0.1557, 0.5], ["Eu", "2b", 0, 0.4876, 0.5], ["Ge", "4c", 0.0525, 0.8223, 0.6632], ["S", "4c", 0.2283, 0.8237, 0.2468], ["S", "4c", 0.2367, 0.6648, 0.7509], ["S", "4c", 0.2417, 0.9778, 0.7513]], "relaxed_in": "r²SCAN", "starting_structure": "a guess, made by putting other elements into another crystal's structure, and relaxing or resizing it with learned potentials"}, "values": {"sites": {"Na1": {"Vzz_1e21_V_per_m2": -0.37, "asymmetry": 0.18, "Vzz_axis": "towards a neighbouring S", "isotope": "23Na", "quadrupole_coupling_size_MHz": 0.934, "highest_NQR_line_MHz": 0.47}, "Na2": {"Vzz_1e21_V_per_m2": 0.84, "asymmetry": 0.27, "Vzz_axis": "towards a neighbouring S", "isotope": "23Na", "quadrupole_coupling_size_MHz": 2.11, "highest_NQR_line_MHz": 1.07}, "Na3": {"Vzz_1e21_V_per_m2": -0.61, "asymmetry": 0.07, "Vzz_axis": "towards a neighbouring S", "isotope": "23Na", "quadrupole_coupling_size_MHz": 1.53, "highest_NQR_line_MHz": 0.765}, "Na4": {"Vzz_1e21_V_per_m2": -0.24, "asymmetry": 0.02, "Vzz_axis": "at 51° to its shortest bond (to S)", "isotope": "23Na", "quadrupole_coupling_size_MHz": 0.61, "highest_NQR_line_MHz": 0.305}, "Eu": {"Vzz_1e21_V_per_m2": -5.11, "asymmetry": 0.04, "isotope": "151Eu", "quadrupole_coupling_size_MHz": 112, "highest_NQR_line_MHz": 33.5}, "Ge": {"Vzz_1e21_V_per_m2": -6.01, "asymmetry": 0.15, "isotope": "73Ge", "quadrupole_coupling_size_MHz": 28.5, "highest_NQR_line_MHz": 4.74}, "S1": {"Vzz_1e21_V_per_m2": 14.0, "asymmetry": 0.09, "isotope": "33S", "quadrupole_coupling_size_MHz": 23.6, "highest_NQR_line_MHz": 11.8}, "S2": {"Vzz_1e21_V_per_m2": 13.7, "asymmetry": 0.11, "isotope": "33S", "quadrupole_coupling_size_MHz": 23.0, "highest_NQR_line_MHz": 11.5}, "S3": {"Vzz_1e21_V_per_m2": 13.8, "asymmetry": 0.1, "isotope": "33S", "quadrupole_coupling_size_MHz": 23.1, "highest_NQR_line_MHz": 11.6}}}, "ground_state": {"method": "r²SCAN", "program": "dft", "energy_above_hull_meV_per_atom": 0, "magnetic_order": "ferromagnetic", "kind_of_order_is_decided_in_this_method": false}, "notes_on_the_results": {"notes": ["The remaining notes are on the crystal's structure and ground state.", "The magnetic order is undecided, since the lowest states are too close to rank with confidence."]}, "run_times": {"this_property": ["r²SCAN single point with electric field gradients (13 atoms, 192 k-points, spin-polarised): 29 s on 16 vCPUs (AMD EPYC)."]}}